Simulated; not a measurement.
{"formula": "BiCuZrS4", "space_group": "Imma", "property": "electronic permittivity and Born charges", "method": {"name": "HSE06 perturbation theory, with the ions held, on the structure from r²SCAN", "program": "dft", "known_error": "In our tests of HSE06 on 19 crystals without moments, the electronic permittivity was typically 2% from the measured one, and at worst 35% too low."}, "notes": ["The indices and the reflectance, at normal incidence, hold well below the gap and above the vibrations, and the polarisability is by Clausius and Mossotti's relation. A single permittivity is a mean over directions, and the single index and the reflectance follow from the mean electronic permittivity. The principal indices are listed lowest first, and the birefringence is their spread.", "Tensors have x along a and y in the plane of a and b, and a Born tensor is that of the atom at its site's listed position, with a row for each direction of the field. An element's sites are numbered in the structure's order.", "The structure's stability wasn't tested in HSE06.", "The values leave out spin–orbit coupling.", "The remaining notes are on the crystal's structure and ground state.", "r²SCAN puts Cu's and Ag's filled d levels too high, so such a compound's gap is typically 0.6 to 1.1 eV too narrow, and can close."], "caution": "Some of these results are doubtful; see the notes after them.", "values": {"electronic_permittivity": 9.38, "refractive_index": 3.06, "principal_refractive_indices": [3.008, 3.077, 3.103], "birefringence": 0.095, "reflectance_below_the_gap": 0.258, "electronic_polarisability_Å3_per_formula_unit": 27.5, "electronic_permittivity_tensor": [[9.47, 0, 0], [0, 9.05, 0], [0, 0, 9.63]], "born_charges_e": [{"site": "Bi", "mean": 4.74, "tensor": [[4.05, 0, 0], [0, 5.63, 2.24], [0, 2.28, 4.54]]}, {"site": "Cu", "mean": 1.05, "tensor": [[1.05, 0, 0], [0, 1.06, 0], [0, 0, 1.03]]}, {"site": "Zr", "mean": 5.15, "tensor": [[6.25, 0, 1.71], [0, 3.53, 0], [1.09, 0, 5.67]]}, {"site": "S1", "mean": -2.68, "tensor": [[-3.25, 0, 0], [0, -2.43, -0.34], [0, -0.45, -2.37]]}, {"site": "S2", "mean": -2.79, "tensor": [[-2.43, 0, -0.84], [0, -2.68, 0], [-0.65, 0, -3.25]]}]}, "structure": {"cell": {"a": 7.525, "b": 7.606, "c": 10.916}, "sites": [["Bi", "4a", 0, 0, 0], ["Cu", "4e", 0, 0.25, 0.6227], ["Zr", "4c", 0.25, 0.25, 0.25], ["S", "8h", 0, 0.0115, 0.2551], ["S", "8i", 0.2327, 0.25, 0.4845]], "relaxed_in": "r²SCAN", "starting_structure": "a calculated one from the Alexandria database"}, "ground_state": {"method": "r²SCAN", "program": "dft", "energy_above_hull_meV_per_atom": 17, "magnetic_order": "none"}, "notes_on_the_results": {"notes": ["The DFT code puts the error of ε∞ from its k-points at 0.2, or 2.1% of its mean, which is within the 5% that we allow.", "Where the gap without exact exchange is narrow or closed, as it is here, HSE06's electronic permittivity can be far off. In our test on PbS, as HSE06 relaxed it, it was 24% too low."]}, "run_times": {"this_property": ["HSE06 single point (14 atoms, 3×3×3 k-mesh): 19 s on 16 vCPUs (Intel Xeon).", "HSE06 DFPT permittivity and Born charges with their ground state (14 atoms, 3×3×3 k-mesh, 6×6×6 k-mesh for the field's response in a reduced basis, 2×2×2 k-mesh for the exact exchange in that response): 24 min on 32 vCPUs (Intel Xeon).", "Together these used 13 vCPU-hours."]}}